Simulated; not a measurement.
{"material": "amorphous SiO₂/largely crystalline HfO₂ with an oxide layer of 75% Pb and 25% Sm", "family": "dipole layers between amorphous silica and largely crystalline hafnia", "design": {"dopant": "Pb", "codopant": "Sm", "share": 25}, "added_cations_1e14_per_cm2": {"Pb": 5.44, "Sm": 1.81}, "method": "Learned potentials made this structure. NEP89 quenched the two films, and PET-MAD relaxed them, and then, with every mass set to 25 u, melted the middle of the stack at 5000 K, held it at 3200 K for 4.5 ps, cooled it to 1400 K in 9 ps and then to 100 K, and relaxed it. r²SCAN in our DFT code at 500 eV (PAW, Γ point, dipole correction) then relaxed it for up to 12 steps, towards 0.12 eV/Å. Atoms tagged 0 stayed where the potentials put them, and those tagged 2 moved as one body. The undoped stacks' and crystalline oxides' values were calculated beforehand in our DFT code, with the same PAW files. A threshold shift is the vacuum step of a blank, which is the same stack with a layer of HfO₂, less this stack's. The learned potential is poor for open 4f shells, so it melted Y in place of Sm, and only the DFT relaxation tells the two apart. There Sm is trivalent, with its 4f electrons held in the core, so their levels are left out of the gap.", "check_against_measurements": "This method missed its check: for six elements, differences between mean shifts were 0.32 V off, where 0.25 was allowed and predicting no change gives 0.44. That supports a large change's direction, and not its size. The other quantities are unchecked. No measured shift was compared for Pb. No measured shift was compared for Sm.", "limits": "There is no silicon channel, gate metal or fixed charge, and the layer was put at the interface by hand. The potentials have no explicit long-range electrostatics. PET-MAD's energies favour large dipoles more than r²SCAN's do, so it probably exaggerates differences between layers. The slab's free faces can set its gap. The melt's height is fixed by an assumed volume for each oxide, which the added thickness mostly repeats.", "note": "This is one small glass. Its step scatters from glass to glass by 0.6 to 1.2 V, depending on the layer, so only the mean of many is a prediction. A state's shares are as our DFT code divides it among the atoms, and another division would give other shares.", "caution": "Some of these results are doubtful; see the notes after them.", "zero_of_the_shifts": "The blank only adds HfO₂ to HfO₂, which should shift nothing, yet its vacuum step lies 0.26 ± 0.05 V from that of the stack with no layer, for an unknown cause. So the zero of these shifts is unsure by about that much, and those from the blank were mostly more negative than the measured ones.", "threshold_shift_of_all_cells_V": {"mean": -0.701, "standard_error": 0.072, "cells": 126, "mean_from_the_stack_with_no_layer": -0.436}, "r2SCAN": {"vacuum_step_hafnia_less_silica_eV": -0.863, "slab_gap_eV": 3.946, "highest_filled_state_shares": {"O": 0.73, "Si": 0.01, "Hf": 0.02, "Pb": 0.23, "Sm": 0.01}, "lowest_empty_state_shares": {"O": 0.43, "Si": 0.01, "Hf": 0.14, "Pb": 0.36, "Sm": 0.06}, "threshold_shift_V": -0.053, "largest_force_left_eV_per_angstrom": 0.078, "dopants": {"Pb": {"effective_coordination_number": 3.46, "oxygen_bond_angstrom": 2.357, "share_of_its_oxygens_on_Si": 0.47, "share_of_its_oxygens_on_Hf": 0.58}, "Sm": {"effective_coordination_number": 4.85, "oxygen_bond_angstrom": 2.265, "share_of_its_oxygens_on_Si": 0.2, "share_of_its_oxygens_on_Hf": 0.7}}, "Si_O_Si_bridges": 44, "oxygens_on_one_Si": 8, "O_O_bonds": 0}, "structure_from_the_learned_potentials": {"cell_angstrom": [10.5, 10.5, 30.0], "elements": "O O O O O O O O O O Si O O Si O Si O Si Si Si O O Si O Si Si O O O O O O O O O Si Si Si Si O O O O Si Si Si Si O O O O O O Si O Si Si Si O Si Si O O O Si O O O O O O O O O Hf O O Hf O O O O Hf Hf O Hf Hf O O O O O O O Hf Hf Hf O O O Hf O O O O Hf O O O O O Hf Hf O O O O Hf O O O Hf Hf O O Hf Hf O O O Hf O Hf O O Hf Hf O Hf O Hf O O O O Pb O Pb Sm Sm O O O O Pb Pb O Pb O O Pb", "tags": "11111101011001100110110011000111111010000000110010101101010001010100000021221212222211112112111112211221111222121222221121212211222221111121221111111111111111111", "positions_angstrom": [[1.542, 5.722, 11.885], [6.393, 6.954, 13.838], [9.911, 10.012, 11.105], [1.522, 0.602, 10.039], [10.006, 4.346, 11.004], [0.879, 7.42, 14.799], [4.453, 9.65, 6.964], [10.027, 5.428, 13.615], [8.537, 1.467, 6.516], [9.387, 6.585, 11.275], [2.882, 4.8, 11.59], [7.376, 3.233, 5.203], [0.946, 4.693, 7.205], [6.529, 0.299, 15.217], [5.816, 0.322, 10.902], [6.876, 3.673, 9.126], [5.668, 2.308, 6.728], [6.701, 0.132, 12.271], [1.363, 2.203, 10.537], [7.638, 4.477, 6.244], [7.516, 4.733, 10.17], [6.995, 2.121, 9.562], [7.037, 1.801, 5.988], [3.736, 7.984, 9.023], [10.438, 5.538, 12.062], [0.091, 10.323, 9.68], [4.227, 7.091, 6.617], [0.634, 2.072, 6.796], [2.06, 8.692, 7.098], [8.107, 0.934, 12.191], [3.734, 4.688, 12.967], [3.657, 5.561, 10.337], [6.808, 9.159, 15.331], [0.077, 1.995, 11.531], [8.719, 7.156, 15.205], [10.15, 5.696, 7.228], [7.121, 7.54, 15.232], [1.544, 3.213, 7.534], [5.978, 0.838, 9.375], [6.539, 0.26, 5.611], [0.088, 8.867, 8.93], [5.784, 6.479, 8.593], [7.687, 3.846, 7.742], [4.573, 2.698, 7.854], [5.621, 7.89, 12.655], [4.639, 6.794, 9.789], [0.469, 8.68, 7.348], [9.09, 5.178, 6.103], [5.413, 7.259, 11.144], [5.279, 3.87, 8.768], [4.211, 8.232, 13.342], [10.352, 9.984, 6.572], [2.426, 3.184, 11.371], [9.722, 0.743, 12.168], [9.738, 0.863, 8.703], [10.172, 6.386, 14.953], [5.798, 6.813, 6.986], [9.012, 5.381, 10.194], [4.536, 1.378, 8.81], [9.944, 0.983, 7.102], [3.575, 8.362, 7.434], [6.773, 9.029, 12.424], [6.461, 5.6, 6.157], [5.252, 0.728, 16.172], [6.073, 9.755, 6.827], [6.001, 0.649, 13.661], [9.519, 5.755, 8.722], [6.605, 8.215, 6.675], [3.15, 3.108, 7.193], [6.627, 10.364, 8.243], [1.504, 2.949, 9.122], [10.481, 7.232, 6.831], [4.618, 1.369, 22.98], [4.348, 7.499, 18.877], [1.116, 8.09, 24.37], [1.114, 9.344, 22.786], [2.948, 2.776, 20.982], [6.365, 5.505, 23.269], [6.651, 2.518, 17.844], [1.118, 6.618, 22.982], [6.364, 4.131, 24.74], [8.112, 9.346, 22.787], [9.866, 5.507, 23.269], [4.618, 2.838, 24.371], [10.115, 1.976, 17.317], [1.055, 8.997, 20.564], [6.737, 1.46, 19.631], [8.137, 10.452, 19.072], [8.116, 6.621, 22.979], [4.732, 2.043, 19.43], [4.782, 4.611, 18.785], [1.119, 4.093, 22.79], [9.686, 8.02, 20.416], [4.03, 10.167, 18.902], [4.696, 3.795, 20.715], [1.216, 3.987, 20.73], [2.719, 6.401, 19.155], [2.868, 1.691, 24.797], [2.866, 4.132, 24.748], [1.257, 7.658, 18.891], [8.059, 4.258, 20.654], [9.861, 1.692, 24.797], [2.868, 6.942, 24.797], [6.28, 5.342, 21.066], [6.315, 0.021, 21.074], [9.93, 1.068, 19.152], [6.474, 2.86, 21.024], [6.365, 9.382, 24.745], [8.116, 1.374, 22.971], [4.616, 6.62, 22.978], [2.832, 10.466, 21.156], [9.864, 0.256, 23.27], [2.749, 1.258, 19.59], [6.365, 6.94, 24.796], [9.866, 6.942, 24.795], [4.622, 9.345, 22.784], [4.613, 4.093, 22.788], [2.866, 0.256, 23.269], [2.905, 5.278, 20.937], [8.126, 5.307, 18.967], [1.115, 1.369, 22.986], [4.501, 8.986, 20.448], [4.618, 8.09, 24.369], [9.884, 0.008, 21.104], [2.866, 9.383, 24.738], [8.116, 2.84, 24.366], [4.722, 3.016, 17.473], [1.128, 10.374, 19.033], [8.116, 4.098, 22.784], [6.37, 1.689, 24.794], [8.115, 8.09, 24.37], [9.864, 4.134, 24.741], [6.368, 0.253, 23.269], [0.832, 2.243, 19.925], [4.705, 3.756, 15.642], [1.457, 4.133, 16.99], [8.097, 9.195, 20.705], [2.792, 5.537, 17.125], [1.116, 2.842, 24.374], [2.808, 7.93, 20.821], [2.867, 5.504, 23.274], [9.861, 9.383, 24.742], [9.913, 4.943, 21.18], [1.615, 3.018, 15.279], [6.498, 8.112, 20.154], [4.14, 5.995, 14.987], [7.902, 1.074, 15.534], [8.213, 3.084, 16.369], [0.57, 1.102, 15.491], [6.225, 6.394, 18.731], [10.347, 0.429, 13.603], [8.583, 2.466, 19.815], [6.423, 6.832, 16.516], [2.74, 2.548, 17.801], [9.72, 6.912, 18.24], [3.926, 9.41, 16.675], [10.45, 5.367, 16.228], [3.597, 2.562, 14.033], [1.077, 4.873, 18.92], [2.198, 10.255, 15.406], [1.869, 8.958, 13.494]]}, "structure_after_r2SCAN": {"cell_angstrom": [10.5, 10.5, 30.0], "elements": "O O O O O O O O O O Si O O Si O Si O Si Si Si O O Si O Si Si O O O O O O O O O Si Si Si Si O O O O Si Si Si Si O O O O O O Si O Si Si Si O Si Si O O O Si O O O O O O O O O Hf O O Hf O O O O Hf Hf O Hf Hf O O O O O O O Hf Hf Hf O O O Hf O O O O Hf O O O O O Hf Hf O O O O Hf O O O Hf Hf O O Hf Hf O O O Hf O Hf O O Hf Hf O Hf O Hf O O O O Pb O Pb Sm Sm O O O O Pb Pb O Pb O O Pb", "tags": "11111101011001100110110011000111111010000000110010101101010001010100000021221212222211112112111112211221111222121222221121212211222221111121221111111111111111111", "positions_angstrom": [[1.574, 5.655, 11.733], [6.586, 6.948, 13.608], [9.883, 10.006, 11.055], [1.538, 0.575, 10.0], [9.995, 4.277, 10.91], [1.078, 7.276, 14.532], [4.453, 9.65, 6.964], [10.098, 5.291, 13.487], [8.537, 1.467, 6.516], [9.427, 6.539, 11.239], [2.926, 4.759, 11.491], [7.376, 3.233, 5.203], [0.946, 4.693, 7.205], [6.696, 0.237, 15.16], [5.816, 0.356, 10.908], [6.876, 3.673, 9.126], [5.668, 2.308, 6.728], [6.777, 0.148, 12.222], [1.395, 2.165, 10.513], [7.638, 4.477, 6.244], [7.494, 4.742, 10.169], [7.0, 2.12, 9.544], [7.037, 1.801, 5.988], [3.736, 7.984, 9.023], [10.484, 5.459, 11.948], [0.093, 10.319, 9.66], [4.227, 7.091, 6.617], [0.634, 2.072, 6.796], [2.06, 8.692, 7.098], [8.153, 1.005, 12.136], [3.779, 4.638, 12.851], [3.693, 5.544, 10.262], [6.955, 9.093, 15.219], [0.152, 1.961, 11.551], [8.918, 7.186, 14.966], [10.15, 5.696, 7.228], [7.3, 7.484, 15.004], [1.544, 3.213, 7.534], [5.978, 0.838, 9.375], [6.539, 0.26, 5.611], [0.088, 8.867, 8.93], [5.784, 6.479, 8.593], [7.687, 3.846, 7.742], [4.573, 2.698, 7.854], [5.759, 7.923, 12.547], [4.648, 6.796, 9.761], [0.469, 8.68, 7.348], [9.09, 5.178, 6.103], [5.45, 7.268, 11.078], [5.279, 3.87, 8.768], [4.394, 8.336, 13.273], [10.352, 9.984, 6.572], [2.5, 3.13, 11.299], [9.752, 0.712, 12.14], [9.738, 0.863, 8.703], [10.32, 6.322, 14.746], [5.798, 6.813, 6.986], [8.997, 5.358, 10.173], [4.536, 1.378, 8.81], [9.944, 0.983, 7.102], [3.575, 8.362, 7.434], [6.924, 9.049, 12.275], [6.461, 5.6, 6.157], [5.415, 0.662, 16.128], [6.073, 9.755, 6.827], [6.109, 0.606, 13.638], [9.519, 5.755, 8.722], [6.605, 8.215, 6.675], [3.15, 3.108, 7.193], [6.627, 10.364, 8.243], [1.504, 2.949, 9.122], [10.481, 7.232, 6.831], [4.636, 1.175, 22.597], [4.352, 7.318, 18.512], [1.134, 7.896, 23.987], [1.132, 9.15, 22.404], [2.988, 2.579, 20.59], [6.383, 5.311, 22.886], [6.754, 2.518, 17.602], [1.136, 6.424, 22.599], [6.382, 3.936, 24.357], [8.13, 9.152, 22.404], [9.884, 5.313, 22.887], [4.636, 2.644, 23.988], [10.252, 2.152, 17.113], [1.08, 8.822, 20.165], [6.771, 1.278, 19.277], [8.173, 10.283, 18.683], [8.133, 6.427, 22.597], [4.768, 1.804, 19.061], [4.735, 4.38, 18.419], [1.137, 3.898, 22.407], [9.718, 7.844, 20.105], [4.029, 9.95, 18.541], [4.718, 3.587, 20.334], [1.252, 3.793, 20.378], [2.73, 6.211, 18.807], [2.886, 1.497, 24.414], [2.883, 3.938, 24.365], [1.27, 7.48, 18.517], [8.101, 4.045, 20.295], [9.879, 1.498, 24.414], [2.886, 6.748, 24.415], [6.321, 5.142, 20.674], [6.351, -0.161, 20.708], [9.953, 0.931, 18.824], [6.483, 2.663, 20.67], [6.383, 9.188, 24.362], [8.134, 1.18, 22.588], [4.634, 6.426, 22.595], [2.816, 10.259, 20.764], [9.881, 0.062, 22.888], [2.768, 1.066, 19.208], [6.382, 6.745, 24.414], [9.884, 6.748, 24.413], [4.64, 9.151, 22.402], [4.631, 3.899, 22.406], [2.883, 0.062, 22.887], [2.93, 5.088, 20.594], [8.244, 5.008, 18.568], [1.133, 1.174, 22.604], [4.512, 8.783, 20.085], [4.635, 7.896, 23.986], [9.915, -0.16, 20.71], [2.884, 9.189, 24.356], [8.134, 2.646, 23.983], [4.797, 2.699, 17.106], [1.115, 10.211, 18.568], [8.134, 3.904, 22.401], [6.388, 1.495, 24.411], [8.133, 7.896, 23.988], [9.882, 3.939, 24.358], [6.386, 0.059, 22.886], [0.866, 2.02, 19.654], [4.776, 3.602, 15.35], [1.45, 3.915, 16.683], [8.126, 9.027, 20.326], [2.801, 5.339, 16.755], [1.134, 2.648, 23.991], [2.81, 7.73, 20.454], [2.885, 5.31, 22.891], [9.879, 9.189, 24.359], [9.942, 4.752, 20.808], [1.658, 2.848, 14.951], [6.524, 7.934, 19.82], [4.242, 5.822, 14.892], [8.074, 0.986, 15.481], [8.307, 3.127, 16.114], [0.705, 0.858, 15.429], [6.272, 6.149, 18.406], [10.375, 0.262, 13.526], [8.619, 2.243, 19.557], [6.618, 6.663, 16.213], [2.763, 2.286, 17.413], [9.705, 6.743, 17.913], [4.112, 9.176, 16.342], [10.51, 5.286, 16.016], [3.625, 2.448, 13.726], [1.143, 4.684, 18.591], [2.453, 10.084, 15.094], [2.077, 8.839, 13.22]]}, "notes_on_the_results": {"known_limit": "Where our DFT code holds a lanthanide's 4f shell in the core, it uses pslibrary's PAW files with an added f projector. That projector was set by agreement with VASP, so a repeat in VASP isn't wholly independent. "}, "run_times": ["melt and quench of 2 cells with the learned potential PET-MAD, 64 runs (161 atoms): 2,015 to 6,331 s each on 4 vCPUs (AMD EPYC, Intel Xeon).", "r²SCAN relaxation in our DFT code, 127 runs (161 atoms): 126 to 974 s each on 16 vCPUs (AMD EPYC, Intel Xeon).", "HSE06 single point in our DFT code, 4 runs (161 atoms): 677 to 1,255 s each on 16 vCPUs (AMD EPYC, Intel Xeon)."]}